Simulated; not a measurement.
{"formula": "AgCuIn2S4", "space_group": "I-4", "property": "pair of antisites", "of": {"defect": "Ag and Cu on each other's sites", "charge": 0}, "method": {"name": "r²SCAN supercell, relaxed in a fixed cell", "program": "dft", "known_error": "It wasn't checked against measurement; in our tests larger cells changed it by up to 0.52 eV, and may change it by more where the two atoms aren't neighbours or leave their sites."}, "notes": ["Two nearby atoms of unlike elements, from among Ag, Cu and In, were exchanged in a supercell of 64 atoms that repeats every 11.3 Å, and all atoms were relaxed in the fixed cell.", "Only the neutral defect was calculated, though in a crystal with a gap a charged one may cost less.", "An element's sites are numbered in the order in which the structure lists them.", "The remaining notes are on the crystal's structure and ground state.", "r²SCAN puts Cu's and Ag's filled d levels too high, so such a compound's gap is typically 0.6 to 1.1 eV too narrow, and can close."], "structure": {"cell": {"a": 5.671, "c": 11.362}, "sites": [["Ag", "2a", 0, 0, 0], ["Cu", "2c", 0, 0.5, 0.25], ["In", "2b", 0, 0, 0.5], ["In", "2d", 0, 0.5, 0.75], ["S", "8g", 0.2318, 0.2588, 0.3668]], "relaxed_in": "r²SCAN", "starting_structure": "a calculated one from the Materials Project"}, "values": {"energy_to_exchange_two_nearby_atoms_eV": 0.04}, "ground_state": {"method": "r²SCAN", "program": "dft", "energy_above_hull_meV_per_atom": 6, "magnetic_order": "none"}, "notes_on_the_results": {"notes": ["The cheapest pair is Ag–Cu (4.01 Å), whose exchange takes 0.04 eV.", "The mean distance to the atoms that were nearest to each site goes from 2.54 to 2.33 Å with Cu on Ag's site (4 S) and from 2.32 to 2.54 Å with Ag on Cu's site (4 S).", "The crystal's gap in r²SCAN is 0.44 eV, and the swap leaves no level deep in it, and no free electrons or holes.", "A learned potential (PET-OMat) gave DFT its first guesses, and found no other low minimum by pushing the atoms around this pair, leaving aside any in which it goes back. Also relaxed: Cu–In2 (4.01 Å), 0.92 eV higher; Cu–In1 (4.01 Å), 0.92 eV higher; Ag–In2 (4.01 Å), 1.01 eV higher. A further pair was relaxed only with that potential, which puts Ag–In1 (4.01 Å) higher, though it can misrank them."]}, "run_times": {"this_property": ["The learned potential PET-OMat, relaxations of a supercell with an antisite pair (64 atoms, 5 defect positions): 22 s on 16 vCPUs (AMD EPYC).", "r²SCAN relaxation in a fixed cell, 5 runs (64 atoms, 9 k-points): from 21 s (4 steps) to 83 s (5 steps) on 16 vCPUs, summing to 4.1 min.", "r²SCAN single point, 9 runs (64 atoms): from 32 s to 3.3 min (both of those: 9 k-points, spin-polarised) on 16 vCPUs, summing to 10 min.", "r²SCAN single point (8 atoms, 72 k-points): 7 s on 4 vCPUs (Intel Xeon).", "Together these used 3.9 vCPU-hours.", "Its runs, timed or not, include those on the perfect crystal."]}}